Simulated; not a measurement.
{"formula": "Y2Co14B", "space_group": "P4_2/mnm", "property": "orbital make-up of the electronic states", "method": {"name": "r²SCAN, with Löwdin's projections of the states", "program": "our DFT code", "known_error": "In our tests on 61 crystals, our DFT code and VASP agreed within 0.05 eV on a centre and 1 point on a share nine times in ten, but another choice of orbitals often changes a share by 10 to 60% of itself, and typically moves a centre by 0.1 eV, or by 0.3 for an early metal's d and 0.7 for a metal's p."}, "notes": ["Our DFT code projects the states on free atoms' orbitals, made orthogonal by Löwdin's method, and our own script averages over energy, so counts and shares are approximate.", "A shell's centre is the mean energy of the middle 80% of its filled states, over all its element's atoms, and its marks are the means around their 10% and 90% points. Its count includes its share of the bonds, so a formally empty shell has one too.", "Energies are from the Fermi level, and states are counted down to −12 eV, or −17 for Y 4d and B 2p. A shell may have gaps between its marks, so its centre is a mean and needn't be a level. Weight in a distant band can pull a mark far out, and the centre too.", "Densities of states are of both spins, and are converged to about 5%, except beside narrow peaks and in dips. Those at the Fermi level are averaged over about 0.1 eV, so beside a steep edge they take in its tail.", "The rest of the states lies in shells that aren't named, such as most elements' outer s, or in no orbital, as between the atoms. Most metals' empty p shells aren't projected on, so their neighbours' counts and shares take in part of that weight.", "The d shell of Y is wide enough to take in part of the neighbours' states, so its weight in the filled states and at the Fermi level can be too high.", "The remaining notes are on the crystal's structure and ground state.", "r²SCAN puts the magnetic metals Cr, Fe and Co too low in energy beside many of their compounds, so one that has been made can seem unstable, most of all where that element is among its competing phases.", "r²SCAN can give a metal moments that are too large, or that the real one lacks, and can choose the wrong order."], "values": {"filled_shells": {"Y 4d": {"electrons_per_atom": 2.3, "centre_eV": -2.59, "lower_mark_eV": -5.5, "upper_mark_eV": -0.5}, "Co 3d": {"electrons_per_atom": 7.8, "centre_eV": -2.73, "lower_mark_eV": -4.7, "upper_mark_eV": -0.9}, "B 2p": {"electrons_per_atom": 2.8, "centre_eV": -4.34, "lower_mark_eV": -6.5, "upper_mark_eV": -1.5}}, "states_at_the_fermi_level_per_eV_per_atom": 0.84, "mean_states_per_eV_per_atom_in_ranges_from_the_fermi_level": {"−1.5 to 0 eV": 0.86, "−0.3 to 0 eV": 0.93, "0 to 0.3 eV": 0.82, "0 to 1.5 eV": 1.0}, "shares_at_the_fermi_level_percent": {"Co 3d": 82, "Y 4d": 6, "B 2p": 2, "the rest": 10}, "states_at_the_fermi_level_per_eV_per_atom_of_its_element": {"Y 4d": 0.44, "Co 3d": 0.83, "B 2p": 0.26}}, "structure": {"cell": {"a": 8.533, "c": 11.632}, "sites": [["Y", "4f", 0.1453, 0.1453, 0], ["Y", "4g", 0.2705, 0.7295, 0], ["Co", "4c", 0, 0.5, 0], ["Co", "4e", 0, 0, 0.3836], ["Co", "8j", 0.1842, 0.1842, 0.2532], ["Co", "8j", 0.4009, 0.4009, 0.295], ["Co", "16k", 0.0334, 0.6424, 0.1783], ["Co", "16k", 0.0655, 0.7224, 0.3754], ["B", "4f", 0.3746, 0.3746, 0]], "relaxed_in": "r²SCAN", "starting_structure": "a calculated one from the Materials Project"}, "ground_state": {"method": "r²SCAN", "program": "our DFT code", "energy_above_hull_meV_per_atom": 13, "magnetic_order": "ferromagnetic"}, "notes_on_the_results": {"notes": ["Within 1.5 eV of the Fermi level the density of states, per eV and atom and averaged over about 0.1 eV, is highest (1.54) at the lower end of that range. Within 1.5 eV of the Fermi level it is lowest (0.49) at −1.05 eV."]}, "run_times": {"this_property": ["Our DFT code, r²SCAN single point with density of states (68 atoms, 48 k-points, 384-point k-mesh for the density of states, spin-polarised): 15 min on 16 vCPUs (AMD EPYC)."]}}